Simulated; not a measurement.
{"formula": "NiMn2Se4", "space_group": "C2/m", "property": "plasma frequency and Fermi velocity", "method": {"name": "r²SCAN", "program": "The DFT code and BoltzTraP2 26.3.1", "known_error": "In our tests on 28 metals, its plasma frequencies missed the measured ones by 13% in the median and were mostly too high, most of all in the magnets Fe and FeSn, at 1.7 and 2.6 times the measured."}, "notes": ["BoltzTraP2 interpolated the bands from 3349 irreducible k-points. The sums over the Fermi surface are at 300 K, without spin–orbit coupling. The plasma frequency is Drude's, unscreened. All electrons are taken to have one mean free path λ, which isn't calculated. Correlations that make electrons heavier are left out.", "These are the figures of the magnetic order that is given, and can change much with that order.", "The remaining notes are on the crystal's structure and ground state.", "Without a U, r²SCAN can turn an insulating sulfide or selenide with moments into a metal, as r²SCAN did GaV₄S₈ in our tests, though most such metals had no gap in HSE06 either.", "r²SCAN can give a metal moments that are too large, or that the real one lacks, and can choose the wrong order."], "caution": "The crystal's structure or ground state is in some doubt; see the notes after the results.", "structure": {"cell": {"a": 12.894, "b": 3.668, "c": 6.366, "beta": 117.73}, "sites": [["Ni", "2a", 0, 0, 0], ["Mn", "4i", 0.2603, 0, 0.2777], ["Se", "4i", 0.1146, 0, 0.4474], ["Se", "4i", 0.3709, 0, 0.0267]], "relaxed_in": "r²SCAN", "starting_structure": "a calculated one from the Alexandria database"}, "values": {"plasma_frequency_eV": 2.74, "rms_fermi_velocity_1e5_m_per_s": 4.18, "resistivity_times_mean_free_path_1e-16_ohm_m2": 29.3, "lowest_plasma_frequency_eV": 2.61, "highest_plasma_frequency_eV": 2.83, "resistivity_times_mean_free_path_along_best_axis_1e-16_ohm_m2": 27.0, "resistivity_times_mean_free_path_along_worst_axis_1e-16_ohm_m2": 32.3, "spin_polarisation_of_current_percent": 98}, "ground_state": {"method": "r²SCAN", "program": "dft", "energy_above_hull_meV_per_atom": 33, "magnetic_order": "ferrimagnetic"}, "notes_on_the_results": {"notes": ["The plasma frequency is 2.83 eV along b, 2.77 at 15° from a and 2.61 at 15° from the normal to the ab plane, with a root mean square of 2.74.", "The resistivity times λ is 27.0 × 10⁻¹⁶ Ω m² along b, 29.1 at 9° from a and 32.3 at 9° from the normal to the ab plane, with a harmonic mean of 29.3.", "The mean plasma frequency is 2.73 eV for the majority spin and 0.25 eV for the minority spin, which add in squares. In these sums the two spins have 0.30 and 0.02 states per eV and atom, with root-mean-square velocities of 4.27 and 1.72 × 10⁵ m/s. With one relaxation time, the current's spin polarisation is 98%, in favour of the majority spin.", "The remaining notes are on the crystal's structure and ground state.", "Another structure of this formula, one from Alexandria in space group Fd-3m, lies 18 meV per atom below the crystal."]}, "run_times": {"this_property": ["r²SCAN single point with band energies, 12 runs (7 atoms, 784 k-points, spin-polarised): from 21 s (bands at 565 k-points) to 96 s (bands at 434 k-points) on 16 vCPUs, summing to 8.1 min.", "BoltzTraP2, band interpolation and Boltzmann transport, 3 runs (7 atoms, 8 bands): from 4 s (152 irreducible k-points) to 9 s (1,130 irreducible k-points) on 4 vCPUs (Intel Xeon), summing to 18 s.", "BoltzTraP2, band interpolation and Boltzmann transport (7 atoms, 8 bands, 3,349 irreducible k-points): 26 s on 32 vCPUs (AMD EPYC).", "Together these used 2.4 vCPU-hours."]}}